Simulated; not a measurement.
{"formula": "YPtP", "space_group": "P6_3/mmc", "property": "optical response and colour of a metal", "method": {"name": "r²SCAN", "program": "dft", "known_error": "In our tests on 21 metals, its reflectance near 633 nm missed the measured one by 4 percentage points in the median, but by 19 to 28 in copper, TiN and AuAl₂, and in an earlier test by 38 in VN."}, "notes": ["The spectrum is that of independent particles, without local fields or spin–orbit coupling. The free electrons' damping isn't calculated, but taken as 0.1 eV. The transitions between bands are smeared by 0.1 eV, and their lifetimes, which would smooth peaks and dips, are left out.", "A reflectance is a flat surface's at normal incidence, and the colour is that of its mirror reflection in daylight. They and ε are means over polarisations. The film is free-standing and has that mean ε, and the sunlight is AM1.5G. The sphere is far smaller than the wavelength, and a value for a range is a mean over photon energy. The dip is the lowest clear local minimum from 390 to 750 nm, and its place is only rough.", "The lowest plasmon is taken as the first energy at which ε₁ rises through zero with an ε₂ under 2, or under 5 if that zero is sharp. The strongest peak of energy loss can lie far higher. Over 8 eV ε₁ often grazes zero, so the plasmon can be many eV wide, and another zero could have counted. Its energy hasn't been tested against measurement."], "values": {"unscreened_plasma_energy_of_free_electrons_eV": 3.94, "least_unscreened_plasma_energy_over_polarisations_eV": 3.09, "polarisation_of_plasmon_and_onset": "across c", "lowest_plasmon_eV": 17.06, "interband_onset_eV": null, "reflectance_percent": {"450 nm": 34, "550 nm": 34, "633 nm": 39, "650 nm": 41}, "permittivity_at_633_nm": {"ε1": 0.29, "ε2": 9.1}, "dip_in_reflectance": {"wavelength_nm": 390, "reflectance_percent": 29}, "interband_ε2": {"0.5 eV": 16, "0.75 eV": 31, "1 eV": 24, "1.25 eV": 20, "1.5 eV": 14, "2 eV": 8.5, "3 eV": 7.0, "5 eV": 8.1}, "colour_CIELAB": {"L*": 66, "a*": 3, "b*": 2, "C*": 4}, "sunlight_absorbed_by_an_opaque_piece_percent": 53, "daylight_through_a_10_nm_film_percent": 47, "width_of_hyperbolic_range_eV": 0.0, "absorption_of_a_small_sphere_in_water_um2_per_um3": {"400 to 700 nm": 18, "700 to 1350 nm": 8.6}, "mean_interband_ε2_from_800_to_2500_nm": 22}, "structure": {"cell": {"a": 4.098, "c": 7.847}, "sites": [["Y", "2a", 0, 0, 0], ["Pt", "2c", "1/3", "2/3", 0.25], ["P", "2d", "1/3", "2/3", 0.75]], "relaxed_in": "r²SCAN", "starting_structure": "a calculated one from the Alexandria database"}, "ground_state": {"method": "r²SCAN", "program": "dft", "energy_above_hull_meV_per_atom": 9, "magnetic_order": "none"}, "notes_on_the_results": {"notes": ["The free electrons' plasma energy is 3.94 eV (4.3 across c and 3.1 along c). The plasmon is given for light polarised across c, where the crystal conducts best. That polarisation's ε₁ first rises through zero at 2.08 eV, but with an ε₂ of 9.7 that is too damped to count as a plasmon. The lowest zero that is sharp, or has little loss, is the plasmon at 17.06 eV.", "Up to 8 eV, the mean ε₂ of the transitions between bands has local peaks of 31 at 0.8 eV and 12 at 4.1 eV. For light polarised across c, the ε₂ of the transitions between bands is already over 1 at 0.3 eV, the lowest energy that is looked at, so no onset is given. A clear window, in which it stays under 1 just above the plasmon, is looked for only where the plasmon lies under 5 eV.", "At 633 nm, by axis, ε is −0.90 + 11i across c and 2.7 + 5.4i along c. Depending on the polarisation, it reflects 46% across c and 25% along c, a contrast of 20 points by the unrounded values.", "Between 0.5 and 5 eV, a small sphere of it in water absorbs with its most prominent peak at 2.96 eV, where its cross-section for each volume is 22 μm² per μm³ and ε is 2.7 + 7.8i for the polarisation that absorbs most. By 5 eV that cross-section has risen further, to 53. The sphere's plasmon needs ε₁ near −3.5 and a small ε₂.", "From 0.56 eV to 2.08 eV, ε₁ is negative for one polarisation and positive for another, and that is the widest of several such stretches. But to count as hyperbolic it has to be larger in size than ε₂ in both, and no such range is 0.05 eV wide. Within that stretch it comes nearest at 0.73 eV, where ε is −15 + 40i across c and 10 + 27i along c.", "The remaining notes are on the crystal's structure and ground state.", "The crystal lies 9 meV per atom above another structure of this formula, one from the Materials Project in space group P-6m2."]}, "run_times": {"this_property": ["r²SCAN single point with independent-particle optics (6 atoms, 726 k-points, 89 bands, k·p interpolation between the k-points): 46 s on 4 vCPUs (AMD EPYC)."]}}